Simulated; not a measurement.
{"formula": "MgPd2Al", "space_group": "P4/mmm", "property": "Bader charges", "method": {"name": "r²SCAN, with Bader's analysis of the density", "program": "our DFT code", "known_error": "In our tests on over 100 crystals, our DFT code's and VASP's mean charges of an element differed by 0.01 e in the median, and by about 0.3 e at most, in perchlorates, where our DFT code's match a calculation with all the electrons."}, "notes": ["A Bader charge is not an oxidation state: in a salt it's usually smaller, and in an alloy it also counts how the atoms share the space.", "Our own script averages the atoms' charges, and gives any maximum of the density on a bond between two like atoms of a non-metal or metalloid to those atoms.", "Electrons between the atoms, as in an electride, count as an atom's unless the density has a maximum there."], "caution": "The crystal's structure or ground state is in some doubt; see the notes after the results.", "structure": {"cell": {"a": 4.404, "c": 3.055}, "sites": [["Mg", "1a", 0, 0, 0], ["Pd", "2e", 0, 0.5, 0.5], ["Al", "1c", 0.5, 0.5, 0]], "relaxed_in": "r²SCAN", "starting_structure": "a calculated one from the Alexandria database"}, "values": {"mean_charges_e": {"Mg": 1.61, "Pd": -1.59, "Al": 1.58}, "mean_basin_volumes_Å3": {"Mg": 5.2, "Pd": 23.0, "Al": 8.1}}, "ground_state": {"method": "r²SCAN", "program": "our DFT code", "energy_above_hull_meV_per_atom": 10, "magnetic_order": "none"}, "notes_on_the_results": {"notes": ["The remaining notes are on the crystal's structure and ground state.", "The crystal lies 10 meV per atom above another structure of this formula, one from Alexandria in space group P4/mmm too but with its atoms arranged differently."]}, "run_times": {"this_property": ["Our DFT code, r²SCAN single point with Bader charges (4 atoms, 3,564 k-points): 24 s on 4 vCPUs (Intel Xeon)."]}}